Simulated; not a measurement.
{"formula": "Ag2ZnGaS4", "space_group": "I-4", "property": "plasma frequency and Fermi velocity", "method": {"name": "r²SCAN", "program": "The DFT code and BoltzTraP2 26.3.1", "known_error": "In our tests on 28 metals, its plasma frequencies missed the measured ones by 13% in the median and were mostly too high, most of all in the magnets Fe and FeSn, at 1.7 and 2.6 times the measured."}, "notes": ["BoltzTraP2 interpolated the bands from 242 irreducible k-points. The sums over the Fermi surface are at 300 K, without spin–orbit coupling. The plasma frequency is Drude's, unscreened. All electrons are taken to have one mean free path λ, which isn't calculated. Correlations that make electrons heavier are left out."], "structure": {"cell": {"a": 5.707, "c": 10.451}, "sites": [["Ag", "2a", 0, 0, 0], ["Ag", "2c", 0, 0.5, 0.25], ["Zn", "2b", 0, 0, 0.5], ["Ga", "2d", 0, 0.5, 0.75], ["S", "8g", 0.2189, 0.2541, 0.6263]], "relaxed_in": "r²SCAN", "starting_structure": "a calculated one from the Alexandria database"}, "values": {"plasma_frequency_eV": 2.07, "rms_fermi_velocity_1e5_m_per_s": 2.17, "resistivity_times_mean_free_path_1e-16_ohm_m2": 27.6, "lowest_plasma_frequency_eV": 1.93, "highest_plasma_frequency_eV": 2.14, "resistivity_times_mean_free_path_along_best_axis_1e-16_ohm_m2": 24.8, "resistivity_times_mean_free_path_along_worst_axis_1e-16_ohm_m2": 35.7}, "ground_state": {"method": "r²SCAN", "program": "dft", "energy_above_hull_meV_per_atom": 68, "magnetic_order": "none"}, "notes_on_the_results": {"notes": ["The plasma frequency is 2.14 eV in the ab plane and 1.93 along c, with a root mean square of 2.07. On their own k-mesh, these sums have 0.75 states per eV and atom at the Fermi level.", "The resistivity times λ is 24.8 × 10⁻¹⁶ Ω m² in the ab plane and 35.7 along c, with a harmonic mean of 27.6."]}, "run_times": {"this_property": ["r²SCAN single point with band energies (8 atoms, 245 k-points, bands at 67 k-points): 22 s on 4 vCPUs (AMD EPYC).", "r²SCAN single point with band energies, 2 runs (8 atoms, 245 k-points): 15 s (bands at 242 k-points) and 20 s (bands at 320 k-points) on 16 vCPUs (AMD EPYC).", "BoltzTraP2, band interpolation and Boltzmann transport, 2 runs (8 atoms, 3 bands): 3 s (67 irreducible k-points) and 4 s (242 irreducible k-points) on 4 vCPUs (AMD EPYC).", "Together these used 11 vCPU-minutes."]}}